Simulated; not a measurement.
{"formula": "SrCaGaSn", "space_group": "Amm2", "property": "optical response and colour of a metal", "method": {"name": "r²SCAN", "program": "dft", "known_error": "In our tests on 21 metals, its reflectance near 633 nm missed the measured one by 4 percentage points in the median, but by 19 to 28 in copper, TiN and AuAl₂, and in an earlier test by 38 in VN."}, "notes": ["The spectrum is that of independent particles, without local fields or spin–orbit coupling. The free electrons' damping isn't calculated, but taken as 0.1 eV. The transitions between bands are smeared by 0.1 eV, and their lifetimes, which would smooth peaks and dips, are left out.", "A reflectance is a flat surface's at normal incidence, and the colour is that of its mirror reflection in daylight. They and ε are means over polarisations. The film is free-standing and has that mean ε, and the sunlight is AM1.5G. The sphere is far smaller than the wavelength, and a value for a range is a mean over photon energy. The dip is the lowest clear local minimum from 390 to 750 nm, and its place is only rough.", "The lowest plasmon is taken as the first energy at which ε₁ rises through zero with an ε₂ under 2, or under 5 if that zero is sharp. The strongest peak of energy loss can lie far higher. Over 8 eV ε₁ often grazes zero, so the plasmon can be many eV wide, and another zero could have counted. Its energy hasn't been tested against measurement."], "values": {"unscreened_plasma_energy_of_free_electrons_eV": 2.34, "least_unscreened_plasma_energy_over_polarisations_eV": 1.06, "polarisation_of_plasmon_and_onset": "along b", "lowest_plasmon_eV": 11.48, "interband_onset_eV": 0.4, "reflectance_percent": {"450 nm": 46, "550 nm": 44, "633 nm": 47, "650 nm": 47}, "permittivity_at_633_nm": {"ε1": 6.0, "ε2": 19}, "dip_in_reflectance": {"wavelength_nm": 570, "reflectance_percent": 43}, "interband_ε2": {"0.5 eV": 4.5, "0.75 eV": 6.9, "1 eV": 6.5, "1.25 eV": 12, "1.5 eV": 16, "2 eV": 18, "3 eV": 12, "5 eV": 5.6}, "colour_CIELAB": {"L*": 73, "a*": 2, "b*": -2, "C*": 3}, "sunlight_absorbed_by_an_opaque_piece_percent": 55, "daylight_through_a_10_nm_film_percent": 28, "width_of_hyperbolic_range_eV": 0.45, "absorption_of_a_small_sphere_in_water_um2_per_um3": {"400 to 700 nm": 15, "700 to 1350 nm": 5.1}, "mean_interband_ε2_from_800_to_2500_nm": 9.4}, "structure": {"cell": {"a": 4.409, "b": 4.711, "c": 11.832}, "sites": [["Sr", "2a", 0, 0, 0], ["Ca", "2b", 0.5, 0, 0.2773], ["Ga", "2b", 0.5, 0, 0.5703], ["Sn", "2a", 0, 0, 0.7139]], "relaxed_in": "r²SCAN", "starting_structure": "a calculated one from the Alexandria database"}, "ground_state": {"method": "r²SCAN", "program": "dft", "energy_above_hull_meV_per_atom": 57, "magnetic_order": "none"}, "notes_on_the_results": {"notes": ["The free electrons' plasma energy is 2.34 eV (1.6 along a, 3.6 along b and 1.1 along c). The plasmon is given for light polarised along b, where the crystal conducts best. That polarisation's ε₁ first rises through zero at 1.07 eV, but with an ε₂ of 6.6 that is too damped to count as a plasmon. The lowest zero that is sharp, or has little loss, is the plasmon at 11.48 eV.", "Up to 8 eV, the mean ε₂ of the transitions between bands has a local peak of 19 at 1.9 eV. For light polarised along b, the ε₂ of the transitions between bands first reaches 1 at 0.40 eV. A clear window, in which it stays under 1 just above the plasmon, is looked for only where the plasmon lies under 5 eV.", "At 633 nm, by axis, ε is 3.0 + 28i along a, 2.1 + 8.6i along b and 13 + 18i along c. Depending on the polarisation, it reflects 58% along a, 36% along b and 47% along c, a contrast of 22 points.", "The absorption of a small sphere of it in water has no strong, clear peak between 0.5 and 5 eV, but rises to 79 μm² per μm³ by 5 eV. The sphere's plasmon needs ε₁ near −3.5 and a small ε₂.", "From 0.3 eV, the lowest energy that is looked at, to 0.75 eV the crystal is hyperbolic: ε₁ is negative for one polarisation and positive for another, and in both larger in size than ε₂. The loss matters least at 0.44 eV, where ε is 23 + 5.3i along a, −49 + 16i along b and 13 + 4.4i along c. Its upper end is set by the negative ε₁, and just beyond it ε is −7.0 + 7.6i along b."]}, "run_times": {"this_property": ["r²SCAN single point with independent-particle optics (4 atoms, 480 k-points, 240-point k-mesh for the optics, 68 bands, k·p interpolation between the k-points): 56 s on 4 vCPUs (AMD EPYC)."]}}